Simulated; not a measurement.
{"formula": "Cd4BeS5", "space_group": "I-4", "property": "point defect", "of": {"defect": "In on Cd's site"}, "method": {"name": "r²SCAN supercell at one k-point, searched from several starting structures in PBEsol, corrected for its size, and set against HSE06's band edges", "program": "VASP 6.6.1, with our DFT code for the band edges and the permittivity, and pydefect 0.10.1 for the correction"}, "notes": ["Charges from +1 to −1 were calculated, in a supercell of 50 atoms whose images lie 10.6 Å apart. There, at one mean-value k-point, away from Γ, VASP relaxed eleven defect structures with PBEsol, and then, with r²SCAN, the best at each charge that the defect held. A relaxation stops, often at its first step in the second functional, once it is predicted to gain under 4 meV more in the first or 8 meV in the second, and that gain is counted. One that runs out of steps may have up to 50 meV left. The size correction (after Kumagai and Oba) uses a static permittivity of 9.1.", "The remaining notes are on the crystal's structure and ground state.", "The gap in r²SCAN is typically 20 to 30% too narrow, by our tests."], "caution": "Some of these results are doubtful; see the notes after them.", "structure": {"cell": {"a": 8.922, "c": 5.691}, "sites": [["Cd", "8g", 0.1045, 0.2902, 0.4999], ["Be", "2a", 0, 0, 0], ["S", "2c", 0, 0.5, 0.25], ["S", "8g", 0.0837, 0.8217, 0.786]], "relaxed_in": "r²SCAN", "starting_structure": "a calculated one, made by putting other elements into a structure from the Materials Project or the Crystallography Open Database and relaxing it with the learned potential PET-OMat"}, "values": {"host_band_gap_eV": 2.6, "stable_charges": [1, 0], "further_charges_may_be_stable": true, "transition_levels": [{"charges": "+1/0", "above_valence_band_eV": null, "below_conduction_band_eV": null}], "formation_energy_with_fermi_level_at_valence_band_top_eV": {"+1": -1.74, "0": null, "-1": 3.78}, "formation_energy_with_fermi_level_in_mid_gap_eV": -0.44, "growth_for_these_energies": {"favours_the_defect": "most", "chemical_potentials_from_elements_at_0_K_eV": {"In": 0.0, "Cd": -0.21}, "in_equilibrium_with": ["the phases into which the crystal would decompose, in its place", "solid CdS from the Materials Project", "solid InS from the Materials Project"]}, "unpaired_electrons": {"+1": 0, "0": 1}}, "ground_state": {"method": "r²SCAN", "program": "our DFT code", "energy_above_hull_meV_per_atom": 25, "magnetic_order": "none"}, "notes_on_the_results": {"notes": ["Aligned by the mean electrostatic potential, HSE06's valence-band top lies 0.39 eV below r²SCAN's, and its conduction-band bottom 0.17 eV above r²SCAN's, whose gap is 2.04 eV with the supercell's settings. Unless it is said below, a deep level stays put while those edges move, so its depth changes by that edge's shift.", "It isn't known whether the defect can turn negative.", "At a charge of +1, it has 4 S at 2.48 to 2.50 Å, where Cd had 4 S at 2.54 Å. At a charge of 0 the defect has the localised electron. 37% of its orbital is on one In, with 46% in all on four S nearby. The In's 4 bonds to S, of 2.48 to 2.50 Å, lengthen by between 0.13 and 0.17 Å.", "At a charge of −1 it or the atoms near it can rearrange, but the best such structure that was found misses being stable by 0.44 eV where it comes nearest: it has 4 S at 2.77 to 2.84 Å and 2 Cd at 3.12 to 3.33 Å, where Cd had 4 S at 2.54 Å, and lies 0.6 Å off the site.", "These energies put the crystal 25 meV per atom above its competing phases of other formulas, which is within the functional's error, so it is taken as level with them, which narrows the chemical potentials' range or fixes them.", "These further numbers aren't settled. The distortion that traps the electron costs 0.66 eV, so that its light would peak at 1.82 eV.", "At a charge of 0 the electron is loosely trapped. In our tests such ones came out up to 1.1 eV deeper than in HSE06, so that charge's energy and levels aren't settled.", "These numbers aren't settled, and are only for information. With the Fermi level at the valence-band top, the formation energy came out at 0.75 eV at a charge of 0. A localised carrier's energy is from an orbital of the distorted cell without it, and moves with its band edge from r²SCAN to HSE06. Counted from the valence-band top, the runs put the level (+1/0) at 2.48 eV.", "With the Fermi level less than 1.74 eV above the valence-band top its energy is below zero, so it would form until it had pushed the Fermi level back.", "Only the nearest neighbours are listed, so longer bonds may be left out. HSE06 often makes so wide a gap too narrow, by a few tenths of an eV or, in the widest, by over 2 eV, so levels may lie further from one edge or both than is given, and one just inside the true gap may be missed. The edges' error also passes into the formation energies of charged states, and of those with a shallow or localised carrier."], "on_the_method": {"known_error": "Twenty donors' levels were 0.15 eV from measured ones on average, but the seven deeper than 0.1 eV were 0.4 off and the worst 1.4; formation energies were 0.5 eV off for Schottky and Frenkel pairs, nearly all in halides, and a like calculation of neutral oxygen vacancies was 0.8 eV off."}}, "run_times": {"this_property": ["Our DFT code, r²SCAN single point (10 atoms, 45 k-points): 7 s on 4 vCPUs (Intel Xeon 6975P-C).", "Our DFT code, HSE06 single point (10 atoms, 45 k-points): 35 s on 16 vCPUs (AMD EPYC).", "Our DFT code, r²SCAN single point with band energies (10 atoms, 5×5×5 k-mesh, bands at 4 k-points): 13 s on 4 vCPUs (AMD EPYC).", "Our DFT code, r²SCAN DFPT Γ-point phonons, permittivity and Born charges with their ground state (10 atoms, 81 k-points, further k-points of its own for the field's response): 49 s on 16 vCPUs (AMD EPYC).", "pydefect, finite-size charge corrections, 16 runs: 2 to 4 s each on 4 vCPUs, summing to 42 s.", "Its runs, timed or not, include those on the perfect crystal, and any on an element, but not those behind its hull of competing phases."]}}